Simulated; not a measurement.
{"formula": "TiCrP", "space_group": "P-62m", "property": "thermal expansion", "method": {"name": "the quasi-harmonic approximation to first order (Grüneisen's relation), by finite displacements in r²SCAN", "program": "The DFT code for the forces and stresses, with our own scripts for the phonons and their sums", "known_error": "In our test of r²SCAN on 24 metals, mostly elements, the mean coefficient near 300 K was typically 10% from the measured one, and nine in ten were within 27%, while along an axis r²SCAN and PBEsol differed by up to 7 × 10⁻⁶/K in seven metals, and by 17 in a layered one."}, "notes": ["The phonons are frozen waves at 4 special wavevectors, in supercells of up to 54 atoms, with the crystal pulled and pushed by up to 0.8%.", "The modes and the stiffness are kept as at 0 K, so above 300 K a real crystal's coefficient usually rises further than these do.", "The full quasi-harmonic approximation, which lets the crystal soften as it swells, is no surer than the first order. Here the full approximation takes each frequency as a straight line in the strain. In our test on seven cubic crystals, a fifth to a third of its rise over the first-order value came from that simplification.", "The listed modes are at the volume of 0 K, and their Grüneisen parameters are for pressure from all sides. A single mode's is less sure than a group's, above all at a low frequency.", "In a metal the axes are much less sure than their mean.", "Left out are defects, melting and other changes of phase, and any anharmonicity beyond the modes' shift with strain.", "The spins are held in their order of 0 K at every temperature, so the change of volume as that order is lost, as in Invar, is left out too, as is their heat capacity.", "Heat's excitation of an ion's low-lying d or f levels isn't calculated, so where such levels are unequally filled the axes can be far off.", "In our test of r²SCAN on magnetic metals, the mean coefficient was 1% too high for Fe, 18% too high for Co, 19% too low for Ni (against values from memory), and 2.4 times the measured one for Cr, which is near its Néel point.", "A mean coefficient is over the directions, and at one temperature unless a range is named. The bulk moduli are Reuss's bound. Those at 0 and 300 K are the static lattice's at those temperatures' volumes, so they have only the softening that comes from swelling. The modes are grouped by frequency, and their Grüneisen parameters are weighted by heat capacity. Those, the thermal pressures and any compliances are at the volume of 0 K with zero-point motion, and the mean coefficient is the thermal pressure over three times the modulus there.", "Wavevectors q are in the reciprocal axes of the conventional cell.", "The remaining notes are on the crystal's structure and ground state.", "r²SCAN puts the magnetic metals Cr, Fe and Co too low in energy beside many of their compounds, so one that has been made can seem unstable, most of all where that element is among its competing phases."], "caution": "Some of these results are doubtful; see the notes after them.", "values": {"mean_linear_expansion_at_300_K_1e-6_per_K": 10.9, "expansion_by_axis_at_300_K_1e-6_per_K": {"a": 5.8, "b": 5.8, "c": 21}, "thermal_pressure_by_axis_at_300_K_MPa_per_K": {"a": 5.3, "b": 5.3, "c": 7.5}, "compliances_at_0_K_per_TPa": {"S11 + S12": 2.38, "S13": -0.9, "S33": 4.05}, "mean_linear_expansion_by_temperature_1e-6_per_K": {"100 K": 4.6, "200 K": 9.2, "300 K": 10.9, "400 K": 11.6, "500 K": 12.0, "700 K": 12.4, "1000 K": null, "1300 K": null}, "mean_linear_expansion_from_300_to_1000_K_1e-6_per_K": null, "fully_quasi_harmonic_expansion_at_300_K_1e-6_per_K": 11.9, "electrons_part_of_expansion_1e-6_per_K": 0.1, "mean_gruneisen_parameter_at_300_K": 2.23, "mean_frequency_by_third_of_the_modes_cm-1": {"lowest": 184, "middle": 266, "highest": 400}, "gruneisen_parameter_by_third_of_the_modes": {"lowest": 2.6, "middle": 2.2, "highest": 1.9}, "part_of_mean_expansion_by_third_of_the_modes_1e-6_per_K": {"lowest": 4.5, "middle": 3.7, "highest": 2.6}, "thermal_pressure_at_300_K_MPa_per_K": 6.3, "zero_point_swelling_percent_of_volume": 0.72, "volume_at_300_K_Å3_per_atom": 12.83, "density_at_300_K_g_per_cm3": 5.65, "static_bulk_modulus_GPa": 199, "bulk_modulus_at_0_K_GPa": 192, "bulk_modulus_at_300_K_GPa": 187, "heat_capacity_at_constant_pressure_at_300_K_J_per_K_mol_atoms": 22.0, "specific_heat_at_300_K_J_per_g_K": 0.505, "electrons_part_of_heat_capacity_J_per_K_mol_atoms": 0.3, "calculated_wavevectors": [{"at": "q = (0, 0, 1/6)", "percent_of_zone": 16.7, "modes_as_cm-1_and_gruneisen_parameter": [[86, 1.8], [86, 1.8], [113, 3.3], [190, 1.95], [190, 1.95], [191, 2.33], [223, 2.11], [223, 2.11], [226, 2.21], [238, 2.16], [239, 2.23], [239, 2.23], [259, 1.7], [261, 2.42], [261, 2.42], [287, 1.77], [287, 1.77], [325, 1.86], [352, 1.48], [379, 1.6], [386, 2.22], [386, 2.22], [396, 1.9], [396, 1.9], [428, 1.8], [428, 1.8], [458, 1.63]]}, {"at": "q = (1/2, 0, 1/6)", "percent_of_zone": 50.0, "modes_as_cm-1_and_gruneisen_parameter": [[137, 1.8], [147, 1.6], [149, 2.3], [153, 1.7], [178, 2.24], [198, 2.55], [209, 2.68], [222, 2.73], [229, 2.76], [230, 2.84], [242, 2.46], [245, 1.92], [255, 2.18], [259, 2.12], [263, 2.06], [271, 2.08], [295, 2.09], [325, 1.76], [360, 1.55], [368, 1.72], [377, 2.32], [383, 2.18], [391, 1.97], [394, 1.85], [418, 2.01], [428, 1.89], [465, 1.58]]}, {"at": "A", "percent_of_zone": 8.3, "modes_as_cm-1_and_gruneisen_parameter": [[164, 2.9], [164, 2.9], [172, 1.57], [210, 2.81], [210, 2.81], [217, 1.88], [217, 1.88], [228, 1.73], [232, 8.23], [239, 2.37], [239, 2.37], [245, 2.45], [246, 1.96], [246, 1.96], [265, 1.7], [283, 2.19], [318, 1.79], [318, 1.79], [372, 1.74], [372, 1.74], [393, 1.17], [402, 2.03], [402, 2.03], [404, 1.49], [408, 1.72], [408, 1.72], [487, 1.75]]}, {"at": "L", "percent_of_zone": 25.0, "modes_as_cm-1_and_gruneisen_parameter": [[154, 3.1], [155, 2.3], [168, 12.0], [190, 1.76], [208, 2.65], [216, 2.98], [222, 2.48], [228, 2.22], [229, 2.34], [232, 1.83], [241, 2.52], [252, 2.0], [257, 2.13], [264, 3.53], [271, 2.34], [279, 2.42], [293, 1.88], [317, 2.12], [369, 3.03], [378, 1.77], [383, 1.98], [394, 1.31], [397, 1.42], [401, 2.08], [403, 1.74], [406, 1.68], [491, 1.79]]}]}, "measured": ["Measured: volume 12.96 Å³/atom (diffraction)."], "structure": {"cell": {"a": 6.378, "c": 3.235}, "sites": [["Ti", "3f", 0.4048, 0, 0], ["Cr", "3g", 0.7466, 0, 0.5], ["P", "1a", 0, 0, 0], ["P", "2d", "1/3", "2/3", 0.5]], "relaxed_in": "r²SCAN", "starting_structure": "a measured one from the Crystallography Open Database"}, "ground_state": {"method": "r²SCAN", "program": "dft", "energy_above_hull_meV_per_atom": 5, "magnetic_order": "ferromagnetic"}, "notes_on_the_results": {"notes": ["As a check, a set that samples the zone more coarsely (2 special wavevectors, in supercells of up to 18 atoms) gives a mean coefficient of 11.5 × 10⁻⁶/K and a mean Grüneisen parameter of 2.36, both at 300 K. Along an axis the two sets' coefficients differ by up to 2.0 × 10⁻⁶/K. Both sets were chosen by the learned potential PET-OMat, which gives 7.8 × 10⁻⁶/K for the mean coefficient at 300 K, on a structure that the potential relaxed and DFT didn't.", "By 1000 K its length along an axis has changed by over 1.7%, beyond which this first-order theory isn't trusted. At face value, and if the crystal stays solid, its mean coefficients in 10⁻⁶/K are 12.6 at 1000 K, 12.8 at 1300 K and an average of 12.1 from 300 to 1000 K, none of which is counted as a result.", "In the coarser set of wavevectors, the Grüneisen parameters of the groups of modes differ by up to 0.30, and their mean frequencies by up to 1%.", "No mode at these wavevectors has a negative Grüneisen parameter.", "In DFT the crystal has no imaginary mode at the wavevectors that were calculated for these numbers, near the volume that zero-point motion gives it. The electrons are smeared by 0.25 eV, which can hide an instability that comes from states near the Fermi level. The crystal is stable throughout the zone in the learned potential PET-OMat, on a structure that the potential relaxed and DFT didn't.", "A separate calculation of its harmonic spectrum, by frozen waves, found no imaginary mode at its own wavevectors.", "The remaining notes are on the crystal's structure and ground state.", "The crystal lies 5 meV per atom above another structure of this formula, one built by analogy with a form of TiVP, in space group Pnma.", "DFT often gives a metal weak moments that the real one lacks, so this one's may not be real."]}, "run_times": {"this_property": ["The learned potential PET-OMat, relaxation, and quasi-harmonic phonons in supercells (9-atom unit cell): 76 s on 4 vCPUs (Intel Xeon).", "r²SCAN single point, 14 runs (9 atoms, 637 k-points, spin-polarised): 37 to 49 s each on 4 vCPUs (AMD EPYC), summing to 10 min.", "r²SCAN single point, 124 runs (spin-polarised): from 43 s (18 atoms, 120 k-points) to 5.8 min (54 atoms, 48 k-points) on 16 vCPUs, summing to 4.2 h.", "Together these used 67 vCPU-hours."]}}